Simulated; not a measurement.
{"formula": "SrMg4Pt", "space_group": "Pmma", "property": "orbital make-up of the electronic states", "method": {"name": "r²SCAN, with Löwdin's projections of the states", "program": "our DFT code", "known_error": "In our tests on 61 crystals, our DFT code and VASP agreed within 0.05 eV on a centre and 1 point on a share nine times in ten, but another choice of orbitals often changes a share by 10 to 60% of itself, and typically moves a centre by 0.1 eV, or by 0.3 for an early metal's d and 0.7 for a metal's p."}, "notes": ["Our DFT code projects the states on free atoms' orbitals, made orthogonal by Löwdin's method, and our own script averages over energy, so counts and shares are approximate.", "A shell's centre is the mean energy of the middle 80% of its filled states, over all its element's atoms, and its marks are the means around their 10% and 90% points. Its count includes its share of the bonds, so a formally empty shell has one too.", "Energies are from the Fermi level, and states are counted down to −12 eV. A shell may have gaps between its marks, so its centre is a mean and needn't be a level. Weight in a distant band can pull a mark far out, and the centre too.", "Densities of states are of both spins, and are converged to about 5%, except beside narrow peaks and in dips. Those at the Fermi level are averaged over about 0.1 eV, so beside a steep edge they take in its tail.", "The empty d shell of Sr is projected on for the shares, and not for the counts.", "The d shell of Sr is wide enough to take in part of the neighbours' states, so its weight at the Fermi level can be too high.", "These states are calculated without spin–orbit coupling, which would split Pt 5d."], "caution": "Some of these results are doubtful; see the notes after them.", "values": {"filled_shells": {"Pt 5d": {"electrons_per_atom": 9.5, "centre_eV": -3.37, "lower_mark_eV": -4.0, "upper_mark_eV": -2.4}}, "states_at_the_fermi_level_per_eV_per_atom": 0.52, "mean_states_per_eV_per_atom_in_ranges_from_the_fermi_level": {"−1.5 to 0 eV": 0.43, "−0.3 to 0 eV": 0.51, "0 to 0.3 eV": 0.5, "0 to 1.5 eV": 0.41}, "shares_at_the_fermi_level_percent": {"Sr 4d": 30, "Pt 5d": 5, "the rest": 65}, "states_at_the_fermi_level_per_eV_per_atom_of_its_element": {"Sr 4d": 0.94, "Pt 5d": 0.15}}, "structure": {"cell": {"a": 8.841, "b": 4.289, "c": 7.839}, "sites": [["Sr", "2e", 0.25, 0, 0.4104], ["Mg", "2a", 0, 0, 0], ["Mg", "2f", 0.25, 0.5, 0.0393], ["Mg", "4j", 0.0708, 0.5, 0.7142], ["Pt", "2e", 0.25, 0, 0.8121]], "relaxed_in": "r²SCAN", "starting_structure": "a calculated one from the Alexandria database"}, "ground_state": {"method": "r²SCAN", "program": "our DFT code", "energy_above_hull_meV_per_atom": 8, "magnetic_order": "none"}, "notes_on_the_results": {"notes": ["Within 1.5 eV of the Fermi level the density of states, per eV and atom and averaged over about 0.1 eV, is highest (0.55) at +0.05 eV. Within 1.5 eV of the Fermi level it is lowest (0.25) at +1.35 eV.", "The rest of the states lies in shells that aren't named, such as most elements' outer s, or in no orbital, as between the atoms. At the Fermi level it is so large that the named shells are a poor description. Most metals' empty p shells aren't projected on, so their neighbours' counts and shares take in part of that weight."]}, "run_times": {"this_property": ["Our DFT code, r²SCAN single point with density of states, 2 runs (12 atoms, 160 k-points, 1,080-point k-mesh for the density of states): 27 to 28 s each on 16 vCPUs (AMD EPYC).", "Of these, the runs added for the analysis of the shells (methods run: r²SCAN) used 7.2 vCPU-minutes.", "Of these, the runs added for the analysis of the Fermi level (methods run: r²SCAN) used 7.5 vCPU-minutes.", "A calculation may also rest on runs that weren't added for it."]}}